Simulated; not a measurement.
{"formula": "Cu2InAlS4", "space_group": "I-42m", "property": "spin–orbit splittings at the band edges", "method": {"name": "r²SCAN with spin–orbit coupling", "program": "dft", "known_error": "In our tests on 11 semiconductors with no atom heavier than tellurium, r²SCAN's split-off energies were typically 5% under the measured ones (in Carrier and Wei, arXiv:cond-mat/0403409), while its gaps are usually too narrow, and its spin splittings have had only one test against measurement (Sakano et al., arXiv:1205.3005)."}, "notes": ["The bands, and so the gap, were made self-consistent with spin–orbit coupling, with no atom moved.", "The remaining notes are on the crystal's structure and ground state.", "r²SCAN puts Cu's and Ag's filled d levels too high, so such a compound's gap is typically 0.6 to 1.1 eV too narrow, and can close."], "caution": "Some of these results are doubtful; see the notes after them.", "values": {"r²SCAN_gap_without_the_coupling_eV": 0.89, "r²SCAN_gap_with_the_coupling_eV": 0.86, "valence_top_at": "Γ", "conduction_bottom_at": "Γ", "valence_spin_splitting_meV": 1, "valence_spin_splitting_coefficient_α_eV_Å": 0.1, "conduction_spin_splitting_meV": 0, "conduction_spin_splitting_coefficient_α_eV_Å": 0.07}, "structure": {"cell": {"a": 5.416, "c": 10.736}, "sites": [["Cu", "4d", 0, 0.5, 0.25], ["In", "2a", 0, 0, 0], ["Al", "2b", 0, 0, 0.5], ["S", "8i", 0.2324, 0.2324, 0.3688]], "relaxed_in": "r²SCAN", "starting_structure": "a calculated one from the Alexandria database"}, "ground_state": {"method": "r²SCAN", "program": "dft", "energy_above_hull_meV_per_atom": 4, "magnetic_order": "none"}, "notes_on_the_results": {"notes": ["r²SCAN's gap with the coupling, 0.86 eV, is well under HSE06's with spin–orbit coupling, 1.73, which can make the spin splittings many times too large.", "Without the coupling, the valence edge at Γ has three levels within 258 meV. With it, the second pair of levels there lies 45 meV lower than the first, and the third 283 meV lower. The closest fit to one threefold level has a split-off energy of 62 meV. That doesn't count as a value, since unrelated levels can fit an energy so far under their spread by chance.", "Without the coupling, the conduction edge isn't a threefold level that lies clear of the other bands, so it gets no split-off energy.", "Spins at the valence edge: the band's two branches lie 1.2 meV apart. The edge lies 0.007 Å⁻¹ from Γ, where time reversal makes them meet, and under 1 meV higher than the band there. Near Γ they part by 2αk, with a linear coefficient α of 0.10 eV Å across [0 0 1] and next to nothing along it. The two branches carry next to no spin.", "Spins at the conduction edge: the band's two branches lie within 1 meV of each other. Near Γ they part by 2αk, with a linear coefficient α of 0.07 eV Å across [0 0 1] and next to nothing along it. The spins turn the opposite way to k as k goes round the point, in Dresselhaus's pattern. Their component along any one axis makes up at most 50% of their squared length, with each direction of k weighted by its splitting squared."]}, "run_times": {"this_property": ["r²SCAN+SOC single point with band energies (8 atoms, 5×5×5 k-mesh, with a search for the band edges): 25 s on 16 vCPUs (AMD EPYC)."]}}